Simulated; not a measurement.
{"formula": "Cr2RhN", "space_group": "P-6m2", "property": "magnetic ground state among collinear orders", "method": {"name": "r²SCAN", "program": "dft", "known_error": "On metals of V to Ni other than oxides and halides in our tests, it told rightly whether a magnet has a net moment or is an antiferromagnet in 82 of 96, made strong magnets' net moments 14% too large on average, and gave moments to 13 of 22 that have no magnetic order. Its competing phases and elements may have used any of our builds. Put on one zero, their energies agreed within 0.13 meV per atom in nine of ten, but about one magnetic run in fifty ended in another state."}, "notes": ["The moments are spins alone, and a site's is that within a sphere whose radius is about 0.4 of its atom's shortest bond.", "Plain r²SCAN's moments in the antiferromagnetic metals that we tested were about right where the measured ones are large, but 1 to 2 μB too high where those are about 2 μB or less. Plain r²SCAN also gives moments, small or large, to many metals that have no magnetic order."], "caution": "Some of these results are doubtful; see the notes after them.", "values": {"magnetic_order": "antiferromagnetic", "kind_of_order_is_decided_in_this_method": true, "net_moment_μB_per_formula_unit": 0.0, "site_moments_μB": {"Cr": [2.12, -2.12]}, "list_of_orders": [{"order": "the ground state's order (spins opposed in all of the Cr–Cr pairs at 2.45 Å, 2/3 at 2.75 Å, 1/3 at 3.69 Å, all at 4.22 Å and 1/3 at 4.77 Å)", "energy_meV_per_magnetic_atom": -281}, {"order": "spins opposed in all of the Cr–Cr pairs at 2.45 Å, 2/3 at 2.75 Å, 1/3 at 3.69 Å, all at 4.22 Å and 2/3 at 4.77 Å", "energy_meV_per_magnetic_atom": -272}, {"order": "spins opposed in all of the Cr–Cr pairs at 2.45 Å, 2/3 at 2.75 Å, 1/3 at 3.69 Å, none at 4.22 Å and 1/3 at 4.77 Å", "energy_meV_per_magnetic_atom": -258}, {"order": "spins opposed in all of the Cr–Cr pairs at 2.45 Å, 2/3 at 2.75 Å, 1/3 at 3.69 Å, none at 4.22 Å and 2/3 at 4.77 Å", "energy_meV_per_magnetic_atom": -256}, {"order": "parallel spins (1.5 μB on Cr)", "energy_meV_per_magnetic_atom": 0}]}, "structure": {"cell": {"a": 2.763, "c": 6.767}, "sites": [["Cr", "2g", 0, 0, 0.3156], ["Rh", "1c", "1/3", "2/3", 0], ["N", "1f", "2/3", "1/3", 0.5]], "relaxed_in": "r²SCAN", "starting_structure": "a calculated one from the Alexandria database"}, "ground_state": {"method": "r²SCAN", "program": "dft", "energy_above_hull_meV_per_atom": 92}, "notes_on_the_results": {"notes": ["By their coarse meshes of k-points, the list's energies can be several meV off.", "Spins are opposed in all of the Cr–Cr pairs at 2.50 Å and in 2/3 at 2.76 Å.", "This is the lowest state found from 19 collinear starts. The list's distances and energies, per Cr, are from rougher runs with fewer k-points, on the structure relaxed from parallel spins. With the two compared states relaxed and with the full k-points, this state lies 307 meV per Cr below parallel spins. The list leaves out further states, from −223 up.", "By our own fit to the orders' energies, the couplings compete. So a non-collinear order, which this search leaves out, may be lower.", "In its magnetic order, a distortion strains the crystal by up to 0.4% and shifts atoms by up to 0.05 Å, which is averaged out in the structure that is given. Before that averaging, Cr has 3 N (1 at 2.01, 1 at 2.02 and 1 at 2.04 Å)."]}}